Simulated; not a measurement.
{"formula": "YS", "space_group": "Fm-3m", "property": "the elastic constants, and the bulk, shear and Young's moduli", "method": {"name": "small strains, starting from the crystal as relaxed in optB86b-vdW", "program": "VASP 6.6.1", "run_in": "optB86b-vdW", "as_run": ["VASP strained the relaxed crystal, in optB86b-vdW."], "in_general": "The cell is strained slightly along each independent direction, its atoms are relaxed, and the elastic constants are read from the stresses, in the ground state's own method and magnetic order. The moduli are Hill's means for a dense polycrystal at 0 K. They say how a perfect crystal gives at first, and nothing of when it yields or breaks. Our DFT code, VASP or ABINIT gives the forces and stresses, and our own scripts fit the constants to them. Outside our DFT code they also relax the atoms, and they correct VASP's stress for its cutoff."}, "notes": ["VASP strained the relaxed crystal, in optB86b-vdW."], "caution": "Some of these results are doubtful; see the notes after them.", "values": {"bulk_modulus_in_GPa": 101, "shear_modulus_in_GPa": 46, "Young's_modulus_in_GPa": 120}, "structure": {"cell": {"a": 5.497}, "sites": [["Y", "4a", 0, 0, 0], ["S", "4b", 0.5, 0.5, 0.5]], "relaxed_in": "optB86b-vdW", "starting_structure": "a measured one from the Crystallography Open Database"}, "notes_on_the_results": {"notes": ["Elastic constants in GPa (atoms relaxed under strains of about 2%): C₁₁ = 252, C₁₂ = 25.5, C₄₄ = 22.6.", "A polycrystal, by Hill's mean: bulk modulus 101 GPa, shear modulus 46.0 GPa, Young's modulus 120 GPa, Poisson's ratio 0.30. The crystal is so anisotropic that the mean is only a rough guide, since Reuss's and Voigt's bounds put the shear modulus between 33.2 and 58.9 GPa."]}, "run_times": {"this_calculation": ["The learned potential PET-OMat, finite-difference Hessian to precondition DFT's relaxation, 2 runs (2 atoms): 1 s each on 4 vCPUs (AMD EPYC).", "VASP, optB86b-vdW relaxation in a fixed cell for the elastic constants, 2 runs (2 atoms, 21×21×21 k-mesh, 1 step): 1.7 to 1.8 min each on 16 vCPUs (AMD EPYC).", "Together these used 57 vCPU-minutes."]}}